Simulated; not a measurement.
{"formula": "RaV2F6", "space_group": "P-31m", "property": "magnetic ground state among collinear orders", "method": {"name": "r²SCAN+U (U = 1 eV on V)", "program": "dft", "known_error": "On oxides and halides with a U in our tests, it told rightly whether a magnet has a net moment or is an antiferromagnet in 158 of 184, missed measured ordered moments by 0.3 μB on average, and gave an order to 10 of 11 that really have none."}, "notes": ["The moments are spins alone, and a site's is that within a sphere whose radius is about 0.4 of its atom's shortest bond.", "The values with spin–orbit coupling rest on a further run, with no atom moved and the spins started along c. All the others leave it out.", "Nearly all the compounds of Ra from which the hull is built are copies of like elements' compounds, so a missing competing phase is likelier than usual.", "In our tests on five chlorides and bromides, the gap in r²SCAN with a U was up to 1.5 eV too narrow. We have tested no fluoride, whose gap may be several eV too narrow."], "caution": "Some of these results are doubtful; see the notes after them.", "values": {"magnetic_order": "antiferromagnetic", "kind_of_order_is_decided_in_this_method": true, "net_moment_μB_per_formula_unit": 0.0, "site_moments_μB": {"V": [2.28, -2.28]}, "with_spin_orbit": {"sizes_of_spin_moments_μB": {"V": 2.28}}, "without_it_on_the_same_k_points": {"sizes_of_spin_moments_μB": {"V": 2.28}}, "list_of_orders": [{"order": "the ground state's order (spins opposed in all of the V–V pairs at 3.21 Å and none at 5.71 Å)", "energy_meV_per_magnetic_atom": -7.8}, {"order": "spins opposed in all of the V–V pairs at 3.21 Å and all at 5.71 Å", "energy_meV_per_magnetic_atom": -7.8}, {"order": "spins opposed in 2/3 of the V–V pairs at 3.21 Å and none at 5.71 Å", "energy_meV_per_magnetic_atom": -5.3}, {"order": "spins opposed in 2/3 of the V–V pairs at 3.21 Å and all at 5.71 Å", "energy_meV_per_magnetic_atom": -5.3}, {"order": "parallel spins", "energy_meV_per_magnetic_atom": 0}]}, "structure": {"cell": {"a": 5.497, "c": 5.816}, "sites": [["Ra", "1a", 0, 0, 0], ["V", "2d", "1/3", "2/3", 0.5], ["F", "6k", 0.3698, 0, 0.3005]], "relaxed_in": "r²SCAN+U (U = 1 eV on V)", "starting_structure": "a guess, made by putting other elements into another crystal's structure, with its cell estimated from like compounds, by learned potentials and a fit to DFT's volumes"}, "ground_state": {"method": "r²SCAN+U", "program": "dft", "energy_above_hull_meV_per_atom": 29}, "notes_on_the_results": {"notes": ["By their coarse meshes of k-points, the list's energies can be several meV off.", "Spins are opposed in all of the V–V pairs at 3.17 Å. The spins form alternating (100) layers, 1.6 to 3.2 Å apart.", "This is the lowest state found from 14 collinear starts. The list's distances and energies, per V, are from rougher runs with fewer k-points, on the structure relaxed from parallel spins. With the two compared states relaxed and with the full k-points, this state lies 11.6 meV per V below parallel spins. The list leaves out further states, from −2.7 up."]}}